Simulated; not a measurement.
{"formula": "TiPtGa2", "space_group": "P4/mmm", "property": "orbital make-up of the electronic states", "method": {"name": "r²SCAN, with Löwdin's projections of the states", "program": "our DFT code", "known_error": "In our tests on 61 crystals, our DFT code and VASP agreed within 0.05 eV on a centre and 1 point on a share nine times in ten, but another choice of orbitals often changes a share by 10 to 60% of itself, and typically moves a centre by 0.1 eV, or by 0.3 for an early metal's d and 0.7 for a metal's p."}, "notes": ["Our DFT code projects the states on free atoms' orbitals, made orthogonal by Löwdin's method, and our own script averages over energy, so counts and shares are approximate.", "A shell's centre is the mean energy of the middle 80% of its filled states, over all its element's atoms, and its marks are the means around their 10% and 90% points. Its count includes its share of the bonds, so a formally empty shell has one too.", "Energies are from the Fermi level, and states are counted down to −12 eV, or −17 for Ti 3d, Ga 4s and Ga 4p. A shell may have gaps between its marks, so its centre is a mean and needn't be a level. Weight in a distant band can pull a mark far out, and the centre too.", "Densities of states are of both spins, and are converged to about 5%, except beside narrow peaks and in dips. Those at the Fermi level are averaged over about 0.1 eV, so beside a steep edge they take in its tail.", "The rest of the states lies in shells that aren't named, such as most elements' outer s, or in no orbital, as between the atoms. Most metals' empty p shells aren't projected on, so their neighbours' counts and shares take in part of that weight.", "These states are calculated without spin–orbit coupling, which would split Pt 5d."], "values": {"filled_shells": {"Ti 3d": {"electrons_per_atom": 3.0, "centre_eV": -1.98, "lower_mark_eV": -5.7, "upper_mark_eV": -0.3}, "Pt 5d": {"electrons_per_atom": 8.9, "centre_eV": -3.85, "lower_mark_eV": -5.6, "upper_mark_eV": -1.7}, "Ga 4s": {"electrons_per_atom": 1.1, "centre_eV": -7.11, "lower_mark_eV": -10.2, "upper_mark_eV": -1.7}, "Ga 4p": {"electrons_per_atom": 2.3, "centre_eV": -4.13, "lower_mark_eV": -8.5, "upper_mark_eV": -1.0}}, "states_at_the_fermi_level_per_eV_per_atom": 0.47, "mean_states_per_eV_per_atom_in_ranges_from_the_fermi_level": {"−1.5 to 0 eV": 0.59, "−0.3 to 0 eV": 0.47, "0 to 0.3 eV": 0.45, "0 to 1.5 eV": 0.64}, "shares_at_the_fermi_level_percent": {"Ti 3d": 61, "Pt 5d": 17, "Ga 4p": 15, "Ga 4s": 2, "the rest": 5}, "states_at_the_fermi_level_per_eV_per_atom_of_its_element": {"Ti 3d": 1.14, "Pt 5d": 0.31, "Ga 4s": 0.022, "Ga 4p": 0.14}}, "structure": {"cell": {"a": 3.959, "c": 3.852}, "sites": [["Ti", "1a", 0, 0, 0], ["Pt", "1c", 0.5, 0.5, 0], ["Ga", "2e", 0, 0.5, 0.5]], "relaxed_in": "r²SCAN", "starting_structure": "a calculated one from the Alexandria database"}, "ground_state": {"method": "r²SCAN", "program": "our DFT code", "energy_above_hull_meV_per_atom": 78, "magnetic_order": "none"}, "notes_on_the_results": {"notes": ["Within 1.5 eV of the Fermi level the density of states, per eV and atom and averaged over about 0.1 eV, is highest (1.30) at +1.40 eV. Within 1.5 eV of the Fermi level it is lowest (0.36) at +1.05 eV."]}, "run_times": {"this_property": ["Our DFT code, r²SCAN single point with density of states (4 atoms, 9×9×9 k-mesh, 17×17×17 k-mesh for the density of states): 13 s on 4 vCPUs (AMD EPYC)."]}}